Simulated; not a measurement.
{"material": "amorphous Al₀.₆Si₀.₄O₁.₇ on monolayer MoTe₂", "family": "amorphous insulators on monolayer channels", "design": {"channel": "MoTe2", "host": "Al", "guest": "Si", "share": 0.4, "nitrogen": 0}, "what": "one periodic stack of amorphous Al₀.₆Si₀.₄O₁.₇ and monolayer MoTe₂, with two interfaces", "formula": "Al36Mo12H8O106Si24Te24", "method": "A stack is periodic, with one perfect trigonal prismatic sheet of 12 formula units between the two faces of a film of the insulator. The film was melted and quenched alone by the learned potential PET-MAD, with every mass set to 25 u, and four hydrogens on each face, which extra anions balance (two H₂O in an oxide). Restraints kept it within 21 Å, the anions apart, and each hydrogen on an anion near its face. That potential, with D3's dispersion, laid the sheet on the film and set the stack's height. Then r²SCAN+rVV10 relaxed its atoms for up to about eight steps at Γ, and r²SCAN at one other k-point lined up the sheet and the film's middle by the potentials at their atoms. The insulator's edges are medians over 6 cells of the glass alone, which PET-MAD quenched and r²SCAN relaxed. They are from PBE0 with 1/ε∞ of exact exchange, in one snapshot of PET-MAD's zero-point and 300 K vibrations. The sheet is cut from the 2H crystal, as r²SCAN+rVV10 relaxes that. Its edges are the free sheet's in HSE06, each moved as spin–orbit coupling moves r²SCAN's. The code is our DFT code, but for the crystal, the spin–orbit shifts and the glass's ε∞, which are VASP's.", "check_against_measurements": {"summary": "This method failed its check, against 20 barriers for holes by photoemission on MoS₂ and WS₂ of one or more layers. A change of insulator was 1.31 eV off (root mean square), where 0.5 was allowed and predicting no change gives 1.28. The values were 1.0 eV off, and the worst, one each of TiO₂ and ZnO, 2.5 eV. Three changes of channel on silica were 0.95 eV off, against 0.57. Six conduction edges by internal photoemission were from 0.4 eV too low to 1.4 eV too high. These figures are from before hydrogen was tethered to the anions in the melt. The channel's gap, which the barrier for electrons subtracts, is unchecked, as are the density, the permittivity and the bonds.", "properties": {}}, "caveats": ["The barriers rest on the dipoles of the film's faces, which the potential and the assumed amount of hydrogen set, and the standard errors leave that out. The potential feels no long-range field, and nothing keeps a film unpolarised. So a stack's barriers are for the film's middle, between faces whose own can differ by 2 eV. An insulator that is grown on a sheet may meet it quite differently, and its screening of the sheet's gap isn't included.", "A stack has a gap if r²SCAN gives it over 0.3 eV at its one k-point. The others are averaged in, and the mean is unsound if they are the majority.", "By our own rule, a cell is partly crystallised if its cations' strongest Bragg peak is over half a perfect crystal's. Glassy ones have 0.15 to 0.4 of it, and some lie between.", "The hybrid's gaps of these glasses can miss those of real films by about 2 eV either way. Silica's is 9.9 eV against a measured 8.9 (Afanas'ev and Stesmans, 2000).", "The quick quench leaves defects in some films, such as molecules of water, or silicon with under four anions."], "this_stack": {"electron_barrier_ev": 1.869, "hole_barrier_ev": 4.897, "r2scan_gap_at_one_k_point_ev": 1.52}, "mean_of_all_stacks": {"electron_barrier_ev": 1.752, "hole_barrier_ev": 5.015, "percent_with_a_gap": 100.0}, "partly_crystallised": false, "strongest_bragg_peak_of_the_cations": 0.163, "closest_pair_across_without_hydrogen": {"atoms": "Te–Al", "angstrom": 2.65}, "hydrogens_on_no_anion": 0, "oxygens_with_two_or_more_hydrogens": 1, "silicons_with_under_four_anions": 0, "quench_ps": 14.4, "structure_from_learned_potential": {"lattice_angstrom": [[12.271, 0.0, 0.0], [-6.135, 10.627, 0.0], [0.0, 0.0, 28.135]], "sites_fractional": [["Mo", 0.2017, 0.7033, 0.0613], ["Te", 0.8673, 0.3703, 0.9984], ["Te", 0.8687, 0.3696, 0.1258], ["Mo", 0.3684, 0.0372, 0.062], ["Te", 0.0343, 0.7032, 0.9981], ["Te", 0.0363, 0.7038, 0.1257], ["Mo", 0.2006, 0.2016, 0.0618], ["Te", 0.869, 0.8708, 0.9979], ["Te", 0.8671, 0.8693, 0.1254], ["Mo", 0.3686, 0.5392, 0.0601], ["Te", 0.0354, 0.2025, 0.9984], ["Te", 0.0354, 0.2035, 0.126], ["Mo", 0.5358, 0.8709, 0.0615], ["Te", 0.1997, 0.5361, 0.9969], ["Te", 0.202, 0.5369, 0.1246], ["Mo", 0.5385, 0.37, 0.0606], ["Te", 0.2016, 0.036, 0.998], ["Te", 0.2016, 0.0375, 0.1263], ["Mo", 0.7015, 0.7031, 0.0609], ["Te", 0.3684, 0.3688, 0.9975], ["Te", 0.3714, 0.3722, 0.1218], ["Mo", 0.8681, 0.037, 0.062], ["Te", 0.5359, 0.7052, 0.9969], ["Te", 0.5353, 0.7038, 0.1244], ["Mo", 0.7015, 0.2029, 0.0622], ["Te", 0.3685, 0.8705, 0.9979], ["Te", 0.3686, 0.8701, 0.1256], ["Mo", 0.8686, 0.537, 0.0622], ["Te", 0.5356, 0.2015, 0.9976], ["Te", 0.5353, 0.2037, 0.126], ["Mo", 0.0356, 0.8707, 0.062], ["Te", 0.7037, 0.5369, 0.9972], ["Te", 0.7013, 0.5367, 0.1253], ["Mo", 0.0346, 0.3697, 0.0615], ["Te", 0.7017, 0.0368, 0.9982], ["Te", 0.7016, 0.0365, 0.1261], ["Si", 0.1412, 0.865, 0.6307], ["Al", 0.6428, 0.1198, 0.3834], ["Si", 0.66, 0.1761, 0.2773], ["Si", 0.7375, 0.3944, 0.7204], ["O", 0.4655, 0.6369, 0.6211], ["O", 0.0368, 0.1503, 0.6614], ["Al", 0.9518, 0.3376, 0.7228], ["O", 0.9912, 0.1784, 0.4105], ["O", 0.8884, 0.165, 0.4981], ["O", 0.2635, 0.0954, 0.5114], ["O", 0.2963, 0.4263, 0.6791], ["O", 0.7984, 0.5727, 0.802], ["O", 0.427, 0.6745, 0.2931], ["O", 0.4235, 0.9517, 0.4699], ["O", 0.2663, 0.938, 0.6003], ["O", 0.0772, 0.1259, 0.8122], ["Al", 0.3417, 0.324, 0.3669], ["Si", 0.7621, 0.9317, 0.6344], ["O", 0.9077, 0.489, 0.6104], ["O", 0.5051, 0.0495, 0.6538], ["O", 0.7201, 0.9149, 0.7768], ["Al", 0.3756, 0.9715, 0.8022], ["Al", 0.3064, 0.6714, 0.7889], ["O", 0.7281, 0.3331, 0.6687], ["Al", 0.3263, 0.6464, 0.5949], ["O", 0.7766, 0.2569, 0.581], ["O", 0.4028, 0.7675, 0.5571], ["O", 0.8347, 0.3667, 0.4859], ["Si", 0.4032, 0.256, 0.6366], ["O", 0.3061, 0.2297, 0.3131], ["O", 0.5049, 0.189, 0.4976], ["Al", 0.5042, 0.2549, 0.4369], ["Al", 0.9434, 0.2659, 0.2921], ["O", 0.0258, 0.7562, 0.596], ["O", 0.7706, 0.2592, 0.4016], ["O", 0.8666, 0.41, 0.7485], ["Al", 0.045, 0.2345, 0.4735], ["O", 0.6551, 0.3821, 0.4348], ["Al", 0.191, 0.2486, 0.2757], ["O", 0.9901, 0.7291, 0.7506], ["Al", 0.0002, 0.4793, 0.4722], ["Al", 0.648, 0.2155, 0.8133], ["O", 0.0578, 0.0847, 0.4731], ["O", 0.8133, 0.2619, 0.2678], ["O", 0.3756, 0.5509, 0.2099], ["O", 0.4423, 0.1884, 0.5922], ["O", 0.655, 0.0745, 0.7257], ["O", 0.1578, 0.0819, 0.7209], ["O", 0.6636, 0.9994, 0.4155], ["Al", 0.8077, 0.2388, 0.5221], ["Al", 0.4757, 0.3013, 0.2947], ["Al", 0.3778, 0.4755, 0.626], ["Si", 0.8936, 0.6261, 0.3962], ["Si", 0.0731, 0.3249, 0.3871], ["O", 0.5803, 0.735, 0.7112], ["Si", 0.3206, 0.5621, 0.2615], ["O", 0.6096, 0.8813, 0.6252], ["O", 0.6438, 0.833, 0.2543], ["O", 0.0515, 0.419, 0.5199], ["O", 0.8338, 0.076, 0.6135], ["Si", 0.2401, 0.4435, 0.7274], ["O", 0.4398, 0.853, 0.7071], ["O", 0.0747, 0.8804, 0.4739], ["O", 0.6492, 0.0965, 0.3242], ["Al", 0.7442, 0.0202, 0.4744], ["O", 0.108, 0.4435, 0.7204], ["O", 0.7873, 0.3537, 0.8427], ["O", 0.6164, 0.6718, 0.4926], ["O", 0.3778, 0.2932, 0.4273], ["Si", 0.9584, 0.1986, 0.6317], ["O", 0.598, 0.0793, 0.2317], ["O", 0.5102, 0.755, 0.4331], ["Al", 0.2706, 0.7585, 0.6948], ["O", 0.2123, 0.345, 0.3764], ["Si", 0.5527, 0.8596, 0.3922], ["O", 0.0362, 0.6191, 0.82], ["O", 0.6807, 0.911, 0.5254], ["O", 0.1685, 0.8051, 0.6759], ["O", 0.05, 0.9862, 0.5558], ["Si", 0.5792, 0.7397, 0.3004], ["Al", 0.8799, 0.4936, 0.8104], ["Al", 0.7632, 0.0695, 0.7646], ["O", 0.764, 0.5365, 0.7139], ["O", 0.6256, 0.2927, 0.7582], ["O", 0.2715, 0.4789, 0.579], ["O", 0.0003, 0.6172, 0.5114], ["O", 0.4603, 0.2504, 0.6863], ["O", 0.85, 0.6696, 0.4431], ["Al", 0.3992, 0.2152, 0.5342], ["O", 0.7863, 0.5691, 0.3565], ["O", 0.0615, 0.3962, 0.4349], ["Al", 0.3861, 0.9697, 0.4106], ["O", 0.5957, 0.6114, 0.4009], ["Si", 0.5194, 0.062, 0.5023], ["O", 0.3522, 0.1964, 0.7849], ["O", 0.5786, 0.2477, 0.283], ["O", 0.2872, 0.4219, 0.2804], ["Si", 0.1157, 0.0137, 0.5048], ["O", 0.7891, 0.753, 0.7458], ["Si", 0.1273, 0.0881, 0.6671], ["Al", 0.8651, 0.2621, 0.8534], ["O", 0.2522, 0.2489, 0.2194], ["O", 0.2114, 0.5832, 0.8398], ["Si", 0.1056, 0.7408, 0.7825], ["Si", 0.5149, 0.0072, 0.7058], ["O", 0.0151, 0.339, 0.8288], ["O", 0.035, 0.7302, 0.3838], ["O", 0.1979, 0.3195, 0.762], ["O", 0.2546, 0.9723, 0.3979], ["O", 0.8162, 0.9282, 0.4563], ["Al", 0.6386, 0.5567, 0.3535], ["O", 0.5135, 0.0148, 0.5579], ["O", 0.5007, 0.099, 0.8295], ["O", 0.4296, 0.3588, 0.5142], ["O", 0.5069, 0.3975, 0.3465], ["O", 0.7458, 0.1456, 0.8154], ["O", 0.0071, 0.3493, 0.343], ["Al", 0.0187, 0.6104, 0.575], ["O", 0.7911, 0.9365, 0.6908], ["O", 0.9203, 0.195, 0.7501], ["Si", 0.1256, 0.4387, 0.5684], ["Si", 0.7783, 0.3707, 0.432], ["O", 0.6694, 0.1149, 0.4932], ["O", 0.2091, 0.8734, 0.8053], ["O", 0.8088, 0.8478, 0.6084], ["O", 0.906, 0.288, 0.6608], ["Al", 0.9577, 0.018, 0.4223], ["Al", 0.097, 0.8858, 0.4028], ["Al", 0.4528, 0.1999, 0.7434], ["Al", 0.0484, 0.2411, 0.7938], ["O", 0.2507, 0.1731, 0.6352], ["O", 0.0435, 0.3015, 0.593], ["Al", 0.4256, 0.0366, 0.6032], ["O", 0.203, 0.7029, 0.7528], ["O", 0.4466, 0.8926, 0.3771], ["O", 0.9107, 0.504, 0.4188], ["O", 0.3143, 0.6809, 0.6557], ["Al", 0.203, 0.1676, 0.7738], ["Si", 0.346, 0.3719, 0.4733], ["Si", 0.8249, 0.3463, 0.6263], ["Al", 0.3658, 0.4049, 0.2213], ["Al", 0.7486, 0.8104, 0.5039], ["O", 0.4509, 0.3915, 0.6152], ["O", 0.505, 0.4181, 0.2476], ["O", 0.5098, 0.1349, 0.403], ["Si", 0.7159, 0.8288, 0.7326], ["O", 0.8586, 0.7677, 0.5301], ["O", 0.6139, 0.8257, 0.3477], ["Al", 0.9471, 0.7268, 0.4911], ["O", 0.0649, 0.9413, 0.6446], ["Si", 0.8337, 0.6529, 0.7534], ["O", 0.0065, 0.9481, 0.3838], ["Al", 0.5539, 0.8819, 0.5639], ["Al", 0.939, 0.8512, 0.5835], ["O", 0.1966, 0.5769, 0.2576], ["O", 0.8573, 0.2089, 0.9102], ["O", 0.6213, 0.634, 0.3026], ["Al", 0.489, 0.7469, 0.667], ["O", 0.0328, 0.2012, 0.2763], ["Si", 0.5335, 0.6373, 0.4455], ["O", 0.4095, 0.8335, 0.8083], ["O", 0.3969, 0.5124, 0.4546], ["O", 0.1451, 0.5784, 0.5859], ["O", 0.4243, 0.0375, 0.7417], ["O", 0.2031, 0.3166, 0.4882], ["O", 0.3352, 0.5725, 0.7561], ["H", 0.7341, 0.8762, 0.2544], ["H", 0.1885, 0.6296, 0.2809], ["H", 0.6005, 0.0026, 0.2362], ["H", 0.5592, 0.5036, 0.2612], ["H", 0.1352, 0.5987, 0.8386], ["H", 0.1644, 0.4898, 0.8379], ["H", 0.4987, 0.8625, 0.8113], ["H", 0.9215, 0.1887, 0.9179]]}, "structure_after_r2scan": {"lattice_angstrom": [[12.271, 0.0, 0.0], [-6.135, 10.627, 0.0], [0.0, 0.0, 28.135]], "sites_fractional": [["Mo", 0.2183, 0.7114, 0.0628], ["Te", 0.9004, 0.3945, 0.0056], ["Te", 0.9021, 0.3938, 0.1217], ["Mo", 0.4016, 0.077, 0.0633], ["Te", 0.0674, 0.7271, 0.9964], ["Te", 0.0686, 0.7276, 0.1299], ["Mo", 0.2174, 0.2087, 0.063], ["Te", 0.9003, 0.8926, 0.005], ["Te", 0.8997, 0.8919, 0.1214], ["Mo", 0.4007, 0.5776, 0.0626], ["Te", 0.0673, 0.2254, 0.9967], ["Te", 0.0674, 0.2265, 0.13], ["Mo", 0.5823, 0.8918, 0.0644], ["Te", 0.2334, 0.5601, 0.9959], ["Te", 0.233, 0.5606, 0.1294], ["Mo", 0.588, 0.3933, 0.0623], ["Te", 0.2348, 0.0595, 0.9963], ["Te", 0.234, 0.0596, 0.1302], ["Mo", 0.7171, 0.7091, 0.0629], ["Te", 0.4021, 0.3931, 0.004], ["Te", 0.4046, 0.3944, 0.1161], ["Mo", 0.9006, 0.0747, 0.0632], ["Te", 0.5677, 0.728, 0.9964], ["Te", 0.5665, 0.7248, 0.1304], ["Mo", 0.7189, 0.2104, 0.0638], ["Te", 0.4017, 0.8938, 0.0054], ["Te", 0.3998, 0.8934, 0.122], ["Mo", 0.9012, 0.5769, 0.0635], ["Te", 0.5696, 0.2253, 0.9961], ["Te", 0.5687, 0.2267, 0.1304], ["Mo", 0.0835, 0.8937, 0.0631], ["Te", 0.7362, 0.561, 0.9959], ["Te", 0.735, 0.5601, 0.1301], ["Mo", 0.0835, 0.3932, 0.0628], ["Te", 0.7314, 0.0565, 0.9977], ["Te", 0.7356, 0.0598, 0.1306], ["Si", 0.1329, 0.8625, 0.6301], ["Al", 0.6383, 0.1147, 0.3825], ["Si", 0.6607, 0.1668, 0.2773], ["Si", 0.7309, 0.3924, 0.7194], ["O", 0.4595, 0.6365, 0.6204], ["O", 0.0302, 0.148, 0.6618], ["Al", 0.9456, 0.3365, 0.7224], ["O", 0.9733, 0.1655, 0.4105], ["O", 0.8812, 0.1589, 0.4991], ["O", 0.2542, 0.0873, 0.5111], ["O", 0.2914, 0.4259, 0.6777], ["O", 0.7892, 0.571, 0.8004], ["O", 0.4189, 0.6581, 0.3009], ["O", 0.4195, 0.9472, 0.4685], ["O", 0.259, 0.9362, 0.6004], ["O", 0.0732, 0.1268, 0.8111], ["Al", 0.3332, 0.333, 0.359], ["Si", 0.7553, 0.9297, 0.6332], ["O", 0.9025, 0.4857, 0.6108], ["O", 0.4989, 0.0485, 0.6526], ["O", 0.7178, 0.9155, 0.7762], ["Al", 0.3684, 0.9701, 0.801], ["Al", 0.2975, 0.668, 0.7882], ["O", 0.7202, 0.3295, 0.668], ["Al", 0.3178, 0.6442, 0.5948], ["O", 0.7693, 0.2528, 0.5807], ["O", 0.3939, 0.7687, 0.5586], ["O", 0.8233, 0.3618, 0.4858], ["Si", 0.3965, 0.2546, 0.6345], ["O", 0.3055, 0.2125, 0.3132], ["O", 0.4957, 0.1846, 0.4941], ["Al", 0.4934, 0.2514, 0.4316], ["Al", 0.948, 0.263, 0.2899], ["O", 0.017, 0.7529, 0.5958], ["O", 0.7638, 0.2529, 0.4022], ["O", 0.8603, 0.4093, 0.7475], ["Al", 0.0357, 0.2252, 0.4726], ["O", 0.646, 0.3766, 0.4322], ["Al", 0.1994, 0.2421, 0.2757], ["O", 0.9822, 0.7264, 0.7489], ["Al", 0.9893, 0.4725, 0.4718], ["Al", 0.6424, 0.2149, 0.813], ["O", 0.0489, 0.0767, 0.4719], ["O", 0.8134, 0.2514, 0.2665], ["O", 0.369, 0.5241, 0.221], ["O", 0.4339, 0.1863, 0.5901], ["O", 0.6466, 0.0715, 0.7257], ["O", 0.1559, 0.0829, 0.7202], ["O", 0.6558, 0.9937, 0.4159], ["Al", 0.8024, 0.2357, 0.5217], ["Al", 0.4742, 0.2895, 0.2954], ["Al", 0.3725, 0.4748, 0.6243], ["Si", 0.8871, 0.6195, 0.3957], ["Si", 0.0589, 0.313, 0.3879], ["O", 0.5735, 0.736, 0.7109], ["Si", 0.3176, 0.5325, 0.2731], ["O", 0.6032, 0.8812, 0.6245], ["O", 0.6216, 0.8211, 0.2544], ["O", 0.0362, 0.4147, 0.5216], ["O", 0.8293, 0.0738, 0.6122], ["Si", 0.2342, 0.443, 0.7259], ["O", 0.4319, 0.8515, 0.7057], ["O", 0.0649, 0.8727, 0.4739], ["O", 0.6508, 0.0878, 0.3244], ["Al", 0.7371, 0.0159, 0.4741], ["O", 0.1017, 0.4419, 0.7187], ["O", 0.78, 0.3536, 0.8414], ["O", 0.6051, 0.6638, 0.4919], ["O", 0.3699, 0.2925, 0.4239], ["Si", 0.9523, 0.1965, 0.6317], ["O", 0.5928, 0.069, 0.2327], ["O", 0.5014, 0.7481, 0.4322], ["Al", 0.2626, 0.7557, 0.6941], ["O", 0.1974, 0.3298, 0.383], ["Si", 0.547, 0.8544, 0.3917], ["O", 0.028, 0.6197, 0.8192], ["O", 0.6705, 0.9049, 0.5249], ["O", 0.1596, 0.8007, 0.6751], ["O", 0.0399, 0.9794, 0.5551], ["Si", 0.5728, 0.732, 0.3021], ["Al", 0.8723, 0.4943, 0.8099], ["Al", 0.7565, 0.069, 0.7645], ["O", 0.7566, 0.5342, 0.7123], ["O", 0.6192, 0.291, 0.757], ["O", 0.2646, 0.4777, 0.5782], ["O", 0.991, 0.6128, 0.5112], ["O", 0.4528, 0.2475, 0.6845], ["O", 0.8413, 0.6626, 0.4421], ["Al", 0.3915, 0.211, 0.531], ["O", 0.7813, 0.5636, 0.3557], ["O", 0.046, 0.3826, 0.4365], ["Al", 0.3805, 0.964, 0.4091], ["O", 0.5842, 0.6006, 0.4004], ["Si", 0.5134, 0.0603, 0.5002], ["O", 0.349, 0.1996, 0.784], ["O", 0.5809, 0.2397, 0.285], ["O", 0.296, 0.4058, 0.3012], ["Si", 0.1064, 0.0065, 0.5041], ["O", 0.7818, 0.7511, 0.7439], ["Si", 0.122, 0.0871, 0.6665], ["Al", 0.8621, 0.2658, 0.8529], ["O", 0.2599, 0.2495, 0.2197], ["O", 0.2024, 0.5778, 0.8387], ["Si", 0.0975, 0.7392, 0.7814], ["Si", 0.5073, 0.0055, 0.7047], ["O", 0.0102, 0.3416, 0.8258], ["O", 0.0294, 0.723, 0.3844], ["O", 0.1925, 0.3193, 0.7606], ["O", 0.2467, 0.9641, 0.3994], ["O", 0.8064, 0.921, 0.4564], ["Al", 0.6331, 0.5504, 0.353], ["O", 0.506, 0.0141, 0.5564], ["O", 0.4946, 0.097, 0.8279], ["O", 0.4177, 0.3532, 0.512], ["O", 0.5039, 0.3923, 0.345], ["O", 0.7417, 0.1466, 0.8153], ["O", 0.9971, 0.3393, 0.3431], ["Al", 0.0108, 0.6066, 0.5742], ["O", 0.7848, 0.9356, 0.6897], ["O", 0.9137, 0.1934, 0.7493], ["Si", 0.118, 0.4364, 0.568], ["Si", 0.7687, 0.3645, 0.4315], ["O", 0.6636, 0.1117, 0.493], ["O", 0.2018, 0.8737, 0.8029], ["O", 0.8006, 0.8434, 0.608], ["O", 0.8979, 0.2842, 0.6607], ["Al", 0.9465, 0.0084, 0.4214], ["Al", 0.0892, 0.8785, 0.4027], ["Al", 0.4464, 0.1988, 0.7419], ["Al", 0.043, 0.2407, 0.7925], ["O", 0.2436, 0.1731, 0.6338], ["O", 0.0396, 0.3008, 0.594], ["Al", 0.4186, 0.0354, 0.6017], ["O", 0.1951, 0.7004, 0.7521], ["O", 0.4403, 0.8858, 0.376], ["O", 0.9029, 0.4973, 0.4186], ["O", 0.3064, 0.6765, 0.6559], ["Al", 0.1991, 0.1688, 0.773], ["Si", 0.3339, 0.3643, 0.4701], ["Si", 0.8178, 0.3424, 0.6259], ["Al", 0.385, 0.3945, 0.21], ["Al", 0.7366, 0.803, 0.503], ["O", 0.4465, 0.3916, 0.6144], ["O", 0.5097, 0.4053, 0.2466], ["O", 0.5033, 0.1288, 0.4006], ["Si", 0.7102, 0.8289, 0.7317], ["O", 0.8471, 0.7604, 0.5291], ["O", 0.6136, 0.823, 0.3485], ["Al", 0.9367, 0.7198, 0.4903], ["O", 0.0596, 0.9406, 0.6448], ["Si", 0.8259, 0.6508, 0.7518], ["O", 0.9958, 0.9369, 0.384], ["Al", 0.546, 0.8818, 0.5631], ["Al", 0.9279, 0.8439, 0.5817], ["O", 0.1833, 0.5296, 0.2683], ["O", 0.8619, 0.2216, 0.9099], ["O", 0.6227, 0.6327, 0.3027], ["Al", 0.4821, 0.7459, 0.6662], ["O", 0.0429, 0.2033, 0.2757], ["Si", 0.5224, 0.629, 0.4445], ["O", 0.3987, 0.8301, 0.8078], ["O", 0.384, 0.5075, 0.4539], ["O", 0.1391, 0.5772, 0.5856], ["O", 0.4162, 0.0358, 0.7404], ["O", 0.1925, 0.3097, 0.4888], ["O", 0.3284, 0.5716, 0.7549], ["H", 0.7087, 0.8539, 0.2464], ["H", 0.1703, 0.5854, 0.2884], ["H", 0.5916, 0.9902, 0.2366], ["H", 0.5615, 0.4909, 0.2595], ["H", 0.1326, 0.5995, 0.8411], ["H", 0.1488, 0.4837, 0.8354], ["H", 0.4844, 0.8567, 0.8171], ["H", 0.9337, 0.2177, 0.9211]]}, "definitions": "The barrier for holes is the channel's valence edge less the insulator's, and that for electrons is the insulator's conduction edge less the channel's. By our own rule, the glass's valence edge passes over one filled level for every 20 anions, which in oxides usually puts it 0.2 to 0.7 eV under the highest, and with nitrogen can put it further. Its conduction edge passes over up to as many empty levels that are spread over fewer than ten atoms.", "run_times": ["r²SCAN and HSE06 on the channel in our DFT code, 2 runs (3 to 12 atoms): 17 to 235 s each on 16 vCPUs (AMD EPYC, Intel Xeon).", "melt, quench and vibrations of the glass with PET-MAD, 6 runs (116 atoms): 2,317 to 2,415 s each on 4 vCPUs (AMD EPYC).", "r²SCAN relaxation of the glass in our DFT code, 6 runs (116 atoms): 118 to 211 s each on 16 vCPUs (AMD EPYC, Intel Xeon).", "levels of the glass in our DFT code, once with HSE06 and twice with dielectric-dependent PBE0, 6 runs (116 atoms): 167 to 314 s each on 16 vCPUs (AMD EPYC, Intel Xeon).", "melt and quench of the film with PET-MAD, 16 runs (174 atoms): 2,805 to 3,688 s each on 4 vCPUs (AMD EPYC).", "relaxation of the sheet on the film with PET-MAD and D3, 16 runs (210 atoms): 420 to 1,103 s each on 4 vCPUs (AMD EPYC, Intel Xeon).", "r²SCAN+rVV10 relaxation of the stack in our DFT code, 16 runs (210 atoms): 87 to 347 s each on 16 vCPUs (AMD EPYC, Intel Xeon)."]}